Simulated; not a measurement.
{"step": "Si–H → bare Si + H on a nearby anion", "site": "a dangling bond on Si, backed by two O and one Si", "place": "1.4 Å into the amorphous SiO₂ from interface 1, Si(110) under SiO₂", "stack": "SiO₂ on Si(110)", "series": ["the step X–H → bare X + H on a nearby anion (X is the site's own atom), at the dangling bonds in a stack of SiO₂ on Si(110)", "X–H → bare X + H on a nearby anion (X is the site's own atom), at the dangling bond that H123 leaves in a stack of SiO₂ on Si(110), and in stacks of the same bonding, by the channel's share of Ge"], "model": "The clean cell has 231 atoms and is 10.9 × 11.5 Å in the plane. It repeats 19 Å of Si and 12 Å of amorphous SiO₂, with no vacuum. In the plane the Si has r²SCAN's lattice constant (a = 5.444 Å). The film is one small, fully bonded network of about 2.3 g/cm³, which stands in for the glass. The channel's atoms with one, two and three bonds to O number 10, 1 and 0 at interface 1, and 10, 0 and 0 at interface 2. The cell is one of 48 networks that were annealed by switching bonds under a model of springs, with six H atoms on chosen sorts of site. The learned potential PET-MAD relaxed the lowest, and r²SCAN chose among eight for a low energy, a clean gap, a small field in the channel and a usual density. The cell was aged until 47 anneals and pushes with PET-MAD proposed nothing that r²SCAN put 0.01 eV lower. r²SCAN then relaxed its atoms and its period. A real interface has many local structures, and this is only one.", "method": "Plane-wave PAW DFT in our DFT code, with waves that fade out about a cutoff of 510 eV and end at 561, the one k-point (¼, ¼, ¼) and 0.01 eV of Gaussian smearing. A model of springs sketched routes for this step, with its possible partners and the sides from which they meet. A learned potential followed those, and proposed 2 routes. The meta-GGA r²SCAN took a single point at each one's top, and relaxed the ends of each, with all atoms free in a fixed lattice. It ran a climbing-image nudged elastic band of five inner images on 2 of them, and the one with about the lowest top is given, with a preference for the named bonds and for low ends. The screened hybrid HSE06 then relaxed that route's ends and band again. The values in the double range-separated hybrid HISS are single points on HSE06's structures. The values in the GGA RPBE are single points on r²SCAN's structures. The periodic images of each stage's fitted dipole are removed by this study's own model of layered dielectrics. Every functional's start, top and end were solved with a search for lower electronic states. This is one step at one site of one model, and another mechanism can be lower. The energies have no vibrations, tunnelling or temperature.", "known_errors": "Against 10 measured activation energies of H₂'s reaction with dangling bonds and of the H's loss, with zero-point terms, HSE06 was 0.35 eV off on average (16% of their size). That missed our marks, but beat predicting no change between like cases. The others' mean misses were: HISS 0.36 eV (17%), r²SCAN 0.39 eV (18%). At the Si and Ge of a channel, its barriers counted from H₂ in the gas were on average 0.33 eV too low (21%), and its energies to free an H atom 0.48 eV too high (18%). Some of the measured barriers count from H₂ dissolved in the oxide, which could move that first error by 0.1 eV (6%) either way. Those are all in Si, SiGe, SiC or SiO₂, and no other material's, passivant's or step's energy was checked. In 162 cases drawn at random, a wider search from another seed found a top over 0.1 eV lower in r²SCAN for 11, by up to 1.05 eV (65% of its barrier). In 124 cases, VASP's r²SCAN barrier on the same structures differed by 0.01 eV on average (0.9%).", "conventions": "The reaction energy is the end's less the start's. Each is this route's own local minimum, with the reactants or the products side by side, and their lowest form can lie well under it. Atoms keep their numbers in the clean stack, but for added ones and the site's own H, which follow those, and z runs across the layers. Each near atom is given in one periodic image, so a bond may cross the cell's edge. An IAO charge is an atom's charge in our DFT code's intrinsic atomic orbitals.", "bonds_in_HSE06": {"broken": ["Si122–H232"], "formed": ["O228–H232"]}, "barrier_eV": {"HSE06": 3.44, "HISS": 3.75, "r²SCAN": 3.41, "RPBE": 3.13}, "reverse_barrier_eV": {"HSE06": 0.93, "HISS": 1.0, "r²SCAN": 0.82, "RPBE": 0.85}, "reaction_energy_eV": {"HSE06": 2.51, "HISS": 2.74, "r²SCAN": 2.58, "RPBE": 2.27}, "agreement_of_the_functionals": {"spread_of_the_barrier": "0.62 eV, or 18% of HSE06's barrier", "all_give_the_reaction_energy_one_sign": true}, "paths": {"HSE06": {"distance_along_it_angstrom": [0.0, 0.7, 1.36, 2.06, 2.73, 3.17, 3.68], "uncorrected_energy_eV": [0.0, 0.11, 1.07, 3.44, 2.64, 2.55, 2.52], "lengths_angstrom": {"Si122–H232": [1.47, 1.48, 1.49, 1.66, 2.27, 2.4, 2.43], "O228–H232": [2.49, 2.41, 1.96, 1.22, 0.96, 0.97, 0.97]}}, "r²SCAN": {"distance_along_it_angstrom": [0.0, 0.77, 1.44, 2.13, 2.67, 3.22, 3.74], "uncorrected_energy_eV": [0.0, 0.13, 1.19, 3.41, 2.79, 2.62, 2.59], "lengths_angstrom": {"Si122–H232": [1.47, 1.48, 1.5, 1.67, 2.19, 2.41, 2.44], "O228–H232": [2.49, 2.4, 1.93, 1.21, 0.97, 0.97, 0.97]}}}, "hydrogen's_vibrations_in_r²SCAN": {"moving_atoms_with_all_others_held": ["H232"], "harmonic_modes_per_cm": {"start": [756, 839, 2222], "top": ["1438i", 670, 1844], "end": [462, 1157, 3523]}, "zero_point_energy_to_add_eV": {"barrier": {"H": -0.081, "D": -0.057}, "reverse_barrier": {"H": -0.163, "D": -0.115}, "reaction_energy": {"H": 0.082, "D": 0.058}}}, "rates": {"about": "Estimates as (kT/h) exp(−barrier/kT), with any zero-point term above, and with no entropy or tunnelling. They are for atoms that already lie as at that end, so the supply of a reactant isn't in them. A barrier under 0.15 eV has none, nor has a path with no top between its ends, or an end that is held or that lies over a dip. The isotope ratio is from the harmonic partition functions of the modes above. An error of 0.1 eV is a factor of 18 at 125 °C, and of 6 at 400 °C.", "forward at 125 °C": {"log10_per_second": {"HSE06": -29.6, "HISS": -33.5, "r²SCAN": -29.2, "RPBE": -25.7}, "spread_in_decades": 7.8, "rate_over_that_with_D_for_every_moving_H": 2.1}, "forward at 400 °C": {"log10_per_second": {"HSE06": -12.0, "HISS": -14.3, "r²SCAN": -11.8, "RPBE": -9.7}, "spread_in_decades": 4.6, "rate_over_that_with_D_for_every_moving_H": 1.7}, "reverse at 125 °C": {"log10_per_second": {"HSE06": 3.2, "HISS": 2.3, "r²SCAN": 4.6, "RPBE": 4.2}, "spread_in_decades": 2.3, "rate_over_that_with_D_for_every_moving_H": 4.4}, "reverse at 400 °C": {"log10_per_second": {"HSE06": 7.4, "HISS": 6.9, "r²SCAN": 8.2, "RPBE": 8.0}, "spread_in_decades": 1.3, "rate_over_that_with_D_for_every_moving_H": 2.5}}, "electrons_in_HSE06": {"gap of Si, eV": 1.13, "start": {"iao_charges": {"H232": -0.16, "Si122": 1.2, "O228": -0.92}}, "top": {"iao_charges": {"H232": 0.27, "Si122": 0.74, "O228": -0.84}, "localised orbitals over the valence edge of Si": [{"eV": -0.18, "spin": "both", "filling": 1.0, "largest_shares": {"Si122": 0.19, "H232": 0.13, "Si113": 0.11, "O228": 0.07}}]}, "end": {"iao_charges": {"H232": 0.43, "Si122": 0.59, "O228": -0.76}, "localised orbitals over the valence edge of Si": [{"eV": 0.06, "spin": "both", "filling": 1.0, "largest_shares": {"Si122": 0.35, "Si113": 0.2}}]}}, "ends_in_HSE06": {"start": [{"atom": "H232", "bonds_angstrom": {"Si122": 1.473}}, {"atom": "Si122", "bonds_angstrom": {"H232": 1.473, "O228": 1.619, "O189": 1.627, "Si113": 2.337}, "bond_angles_degrees": [104.3, 107.1, 107.1, 111.0, 112.7, 114.0]}, {"atom": "O228", "bonds_angstrom": {"Si154": 1.611, "Si122": 1.619}, "bond_angles_degrees": [149.9]}], "end": [{"atom": "H232", "bonds_angstrom": {"O228": 0.969}}, {"atom": "Si122", "bonds_angstrom": {"O189": 1.659, "O228": 1.994, "Si113": 2.434}, "bond_angles_degrees": [98.9, 99.2, 105.4]}, {"atom": "O228", "bonds_angstrom": {"H232": 0.969, "Si154": 1.697, "Si122": 1.994}, "bond_angles_degrees": [104.9, 108.7, 143.2]}]}, "near_atoms_in_HSE06_angstrom": {"start": {"H232": [-0.97, -1.21, -0.4], "O228": [1.12, 0.12, -0.61], "Si122": [0.35, -1.23, -1.06], "Si154": [1.83, 1.52, -1.0], "O189": [1.11, -2.58, -0.58], "O222": [2.0, 2.31, 0.39], "O163": [-2.41, -0.29, 2.11], "O193": [-2.28, 0.96, -2.0], "O197": [0.92, 2.47, -1.95], "H129": [0.46, 0.04, 3.29], "O128": [0.86, 0.91, 3.29], "Si113": [-0.15, -1.19, -3.34], "O202": [-1.65, -2.99, 1.46], "Si118": [-1.41, 0.82, -3.39], "O227": [3.19, 1.15, -1.8], "Si130": [-2.73, -1.88, 1.94], "O160": [3.28, 0.15, 2.43], "O207": [-4.15, 0.55, -0.25], "Si156": [2.12, 3.37, 1.6], "O175": [-3.84, -1.94, 0.75], "Si140": [2.46, 1.12, 3.42], "Si157": [1.97, -3.82, -1.14], "O205": [-2.23, -3.64, -2.23], "O226": [3.17, -3.24, -2.03], "Si117": [-1.32, -3.21, -3.55]}, "top, those over 0.1 Å from the start": {"H232": [0.0, 0.0, 0.0], "O228": [1.1, 0.16, -0.5], "Si122": [0.16, -1.35, -0.95]}, "end, those over 0.1 Å from the start": {"H232": [0.96, 0.3, 0.6], "O228": [1.1, 0.16, -0.35], "Si122": [-0.03, -1.41, -0.81], "H129": [0.45, 0.09, 3.47], "O128": [0.93, 0.82, 3.08], "Si113": [-0.08, -1.16, -3.23], "O227": [3.12, 1.04, -1.81], "O160": [3.37, 0.16, 2.37]}}, "other_routes_in_r²SCAN": ["Its top lies 0.04 eV over the given one's."], "run_times": ["r²SCAN relaxation in our DFT code (231 atoms): 48 s on 16 vCPUs (AMD EPYC).", "r²SCAN single point with a search for lower states in our DFT code, 4 runs (231 atoms): 91 to 424 s each on 16 vCPUs (AMD EPYC, AMD EPYC 9755).", "sketches of the reaction's routes from a model of springs: 3 s on 2 vCPUs (Intel Xeon).", "searches for saddles and their ends with a learned potential, and not DFT (231 atoms): 25 s on one shared H100.", "r²SCAN single point in our DFT code, 2 runs (231 atoms): 44 to 78 s each on 16 vCPUs (AMD EPYC, Intel Xeon).", "r²SCAN relaxation of a reaction's end in our DFT code, 4 runs (231 atoms): 108 to 279 s each on 16 vCPUs (AMD EPYC 9755, Intel Xeon).", "r²SCAN elastic band in our DFT code, 2 runs (231 atoms): 774 to 1,650 s each on 16 vCPUs (Intel Xeon).", "HSE06 relaxation in our DFT code (231 atoms): 241 s on 16 vCPUs (AMD EPYC).", "HSE06 single point with a search for lower states in our DFT code, 4 runs (231 atoms): 29 to 36 s each on one H100.", "HSE06 relaxation of a reaction's end in our DFT code, 2 runs (231 atoms): 330 to 478 s each on 16 vCPUs (Intel Xeon).", "HSE06 elastic band in our DFT code (231 atoms): 1,776 s on 32 vCPUs (AMD EPYC).", "HISS single point with a search for lower states in our DFT code, 4 runs (231 atoms): 44 to 59 s each on one H100.", "RPBE single point with a search for lower states in our DFT code, 4 runs (231 atoms): 56 to 154 s each on 16 vCPUs (AMD EPYC, AMD EPYC 9755, Intel Xeon).", "r²SCAN displacements of hydrogen in our DFT code, 3 runs (231 atoms): 157 to 211 s each on 16 vCPUs (AMD EPYC, Intel Xeon)."]}